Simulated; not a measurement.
{"formula": "Sb2XeF12", "space_group": "P2_1", "property": "Bader charges", "method": {"name": "r²SCAN+rVV10, with Bader's analysis of the density", "program": "our DFT code", "known_error": "In our tests on over 100 crystals, our DFT code's and VASP's mean charges of an element differed by 0.01 e in the median, and by about 0.3 e at most, in perchlorates, where our DFT code's match a calculation with all the electrons."}, "notes": ["Sites are numbered by element in the order of the structure's list, and are given only where an element's atoms differ by 0.05 e or more.", "A Bader charge is not an oxidation state: in a salt it's usually smaller, and in an alloy it also counts how the atoms share the space.", "Our own script averages the atoms' charges, and gives any maximum of the density on a bond between two like atoms of a non-metal or metalloid to those atoms.", "The values leave out spin–orbit coupling.", "The remaining notes are on the crystal's structure and ground state.", "In a crystal of molecules, the gap in r²SCAN+rVV10 was typically 35 to 45% narrower than by G₀W₀ in our tests.", "With spin–orbit coupling a gap in r²SCAN+rVV10 is usually too narrow, so it needn't be nearer the real one than the gap without."], "values": {"mean_charges_e": {"Sb": 3.39, "Xe": 1.34, "F": -0.68}, "charges_of_unlike_sites_e": {"F1": -0.69, "F2": -0.69, "F3": -0.73, "F4": -0.67, "F5": -0.69, "F6": -0.69, "F7": -0.68, "F8": -0.69, "F9": -0.7, "F10": -0.69, "F11": -0.7, "F12": -0.49}, "mean_basin_volumes_Å3": {"Sb": 8.4, "Xe": 30.2, "F": 15.8}}, "structure": {"cell": {"a": 7.091, "b": 9.098, "c": 8.034, "beta": 108.47}, "sites": [["Sb", "2a", 0.0499, 0, 0.1363], ["Sb", "2a", 0.3098, 0.2599, 0.6982], ["Xe", "2a", 0.3228, 0.7695, 0.7057], ["F", "2a", 0.0798, 0.6105, 0.7196], ["F", "2a", 0.133, 0.3614, 0.51], ["F", "2a", 0.1352, 0.3372, 0.8458], ["F", "2a", 0.1533, 0.5633, 0.0594], ["F", "2a", 0.1498, 0.8738, 0.0019], ["F", "2a", 0.1357, 0.0991, 0.6511], ["F", "2a", 0.2153, 0.9256, 0.3485], ["F", "2a", 0.2154, 0.1602, 0.1416], ["F", "2a", 0.4498, 0.4354, 0.7746], ["F", "2a", 0.4572, 0.1674, 0.9066], ["F", "2a", 0.4682, 0.1933, 0.5671], ["F", "2a", 0.4793, 0.405, 0.3102]], "relaxed_in": "r²SCAN+rVV10", "starting_structure": "a measured one from the Crystallography Open Database"}, "ground_state": {"method": "r²SCAN+rVV10", "program": "our DFT code", "energy_above_hull_meV_per_atom": 1, "magnetic_order": "none"}, "notes_on_the_results": {"notes": ["The basins leave out 4% of the cell, where the density is under 0.001 electrons per bohr³.", "The remaining notes are on the crystal's structure and ground state.", "Its volume ends 6% smaller than in the measured structure from which it began. The calculation leaves out thermal and zero-point expansion."]}, "run_times": {"this_property": ["Our DFT code, r²SCAN+rVV10 single point with Bader charges (30 atoms, 80 k-points): 41 s on 16 vCPUs (AMD EPYC)."]}}